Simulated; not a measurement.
{"subject": "Diffusion of one Hf adatom on bare GaAs(110)", "series": ["Adatoms on bare GaAs(110), in which the adatom changes", "Hf adatoms on bare faces of compounds and semiconductors, in which the substrate changes"], "substrate": "The cell has Ga₃₀As₃₀ and one adatom, in 11.98 × 11.30 Å at 90°, and is 24.0 Å high. The slab was cut from the bulk crystal, with 5 atomic layers and a bare, relaxed back. The lowest 2 are held. Its lattice constants are r²SCAN+rVV10's. The clean slab was relaxed in each semilocal method, also from one random shake, which found nothing lower by over 0.02 eV.", "method": {"r²SCAN+rVV10": "Plane-wave PAW in the DFT code, with a cutoff of 450 eV (the middle of a smooth one), 2 × 2 k-points shifted off Γ, Gaussian smearing of 0.01 eV extrapolated to zero, and a dipole correction. Spin is collinear, with a free moment. Each site and saddle is converged to 0.03 eV/Å on DFT's own forces, and each saddle's DFT curvature along its path is negative or nearly zero, unless a doubt says otherwise. Forces had an SCF tolerance of 1e-6 eV an atom, which is looser than the default. Each energy had the default, and the program's search for lower electronic states.", "rev-vdW-DF2": "Converged in the same way in the same cell, with a cutoff of 420 eV. Its points began at r²SCAN+rVV10's, and it had no search of its own for other sites or paths.", "PBEsol": "Converged in the same way in the same cell, with a cutoff of 420 eV. Its points began at r²SCAN+rVV10's, and it had no search of its own for other sites or paths.", "HSE06+D3(BJ)": "Single points on r²SCAN+rVV10's structures, at 420 eV, with the search for lower electronic states. D3 has its published weights, under which its coefficients can jump along a path, so the barriers are HSE06's without it. Only each route's highest saddle was repeated.", "search": "The learned potential PET-MAD-S v1.6.0, corrected to this case's 355 r²SCAN+rVV10 points, proposed the structures. From 16 unlike places it found 9 sites and traced 38 paths between sites. Exchange with the surface's atoms isn't covered. Every energy here is DFT's, but which sites a saddle joins, and the stability of each point in other directions, rest on that corrected potential. Its last rounds also let routes stop at minima beneath the surface that lie above the lowest site, and those then count among its sites.", "left_out": "The energies have no zero-point or thermal part, and no spin–orbit coupling. The cell is neutral, and the surface has no defects but those named."}, "known_errors": ["Against 87 measured barriers on flat faces, mostly of metals, r²SCAN+rVV10's median error is 26% (0.08 eV), more often too high than too low, which misses our mark of 20%. Between cases that share an adatom or a substrate and differ by over 0.1 eV, it has the right order in 169 of 186 pairs, with a mean error of 47% of the mean difference. The measurements have errors too, and those of different laboratories sometimes differ severalfold. Only 9 of them aren't on metals (Ge(001), Si(001), TiO2(110), graphene), and there the median error is 31% (0.09 eV), or 26% in PBEsol.", "Against 26 measured adsorption energies of metal atoms, nearly all on metals, r²SCAN+rVV10's median error is 26% (0.53 eV; always guessing the measured median gives 15%), and it binds too strongly in 21. That misses our mark of 10%.", "A harder search from other starts, begun on another potential, was made for 19 random cases of this sort (4 slower ones, on the less symmetric faces above all, had not ended, and may do worse). It changed 1 of 18 barriers by over 0.03 eV (+0.12 eV), and 3 more had a value in only one of the searches. Rearranged structures are only met by chance, and it met one over 0.1 eV below the usual search's lowest in 4 of those cases. In one its lowest site was 0.1 eV (3%) lower.", "Thicker or wider slabs of this sort weren't tried with an adatom."], "meanings": "An adsorption energy is from the clean slab and the free atom, and is negative where the atom binds. A barrier for hopping is the highest saddle on the lowest route that was found from the adatom's lowest site to a copy of it, less that site's energy. A structure counts as rearranged, and not as a site, if an atom of the slab has left its place, or if the adatom lies over 2 Å below where it would touch the slab from above (by covalent radii).", "doubts": ["Some of these results are doubtful; see the notes after them."], "energies_eV": {"barrier for hopping, in the easiest direction": {"r²SCAN+rVV10": 1.284, "rev-vdW-DF2": 1.119, "PBEsol": 1.065, "HSE06": 1.301}, "barrier for hopping, in any other direction": {"r²SCAN+rVV10": 1.401, "rev-vdW-DF2": 1.217, "PBEsol": 1.246, "HSE06": 1.387}, "adsorption energy": {"r²SCAN+rVV10": -5.371, "rev-vdW-DF2": -5.306, "PBEsol": -5.774, "HSE06+D3(BJ)": -5.297}}, "agreement_between_methods": ["The barrier for hopping spans 0.236 eV among these 4 methods, or 20% of their mean size.", "The adsorption energy spans 0.477 eV among these 4 methods, or 9% of their mean size.", "They agree on the sign of each energy that more than one of them gives."], "rates_per_second": {"about": "At 25, 100, 250 and 400 °C, for crossing one copy of that saddle from the site that its barrier counts from, by transition-state theory with no tunnelling or recrossing. Every method takes r²SCAN+rVV10's prefactors, which treat the adatom alone, on a held slab, as a quantum harmonic oscillator. The prefactors haven't been checked against measurements, and an error of 0.1 eV in a barrier changes a rate 49-fold at 25 °C and 5.6-fold at 400 °C.", "hopping, in the easiest direction": {"prefactor": "3.5e12, 3.5e12, 3.5e12, 3.5e12 (from vibrations of 2.7, 3.9 and 4.2 THz at the site, and 2.8 and 4.6 THz across the saddle)", "r²SCAN+rVV10": "6.9e-10, 1.6e-5, 1.5e0, 8.4e2", "rev-vdW-DF2": "4.3e-7, 2.7e-3, 5.8e1, 1.5e4", "PBEsol": "3.5e-6, 1.4e-2, 1.9e2, 3.7e4", "HSE06": "3.6e-10, 9.4e-6, 1.0e0, 6.3e2", "fastest_over_slowest": "9.8e3, 1.5e3, 1.9e2, 58"}, "hopping, in any other direction": {"prefactor": "2.6e12, 2.6e12, 2.6e12, 2.6e12 (from vibrations of 2.7, 3.9 and 4.2 THz at the site, and 4.0 and 4.4 THz across the saddle)", "r²SCAN+rVV10": "5.3e-12, 3.1e-7, 8.1e-2, 8.3e1", "rev-vdW-DF2": "6.9e-9, 9.4e-5, 4.8e0, 2.0e3", "PBEsol": "2.2e-9, 3.8e-5, 2.5e0, 1.2e3", "HSE06": "9.2e-12, 4.7e-7, 1.1e-1, 1.1e2", "fastest_over_slowest": "1.3e3, 3.1e2, 59, 24"}}, "routes_in_r²SCAN+rVV10": {"barrier for hopping, in the easiest direction": "The route runs along the [1-10] chains. On the corrected potential the route has 5 moves, of 2.2, 0.1, 4.0, 0.1 and 2.2 Å, and advances by (4.0, 0.0) Å. It stops at a minimum beneath the surface. A move of under 0.3 Å is the surface's own rearrangement, such as a dimer's flip.", "barrier for hopping, in any other direction": "The route runs across the [1-10] chains. On the corrected potential the route has 4 moves, of 0.8, 1.7, 3.8 and 2.2 Å, and advances by (0.0, -5.6) Å. It stops at a minimum beneath the surface. "}, "sites_and_saddles_in_r²SCAN+rVV10": {"lowest site": {"nearest_neighbours_A": "1 As at 2.59, 2 Ga at 2.62, 2 As at 2.82, 1 As at 2.84, 1 Ga at 2.87", "height_over_the_clean_slab's_outermost_atom_A": -0.19, "most_displaced_atom_of_the_slab": "Ga, by 1.01 Å, with its neighbours 1 As at 2.41, 1 Hf at 2.62 Å", "adatom's_Bader_charge_e": 1.67, "adatom's_Hirshfeld_moment_muB": 0.0, "highest_filled_and_lowest_empty_level_at_the_sampled_k_points_from_the_vacuum_eV": {"r²SCAN+rVV10": [-4.99, -3.79], "HSE06+D3(BJ)": [-5.09, -3.59]}, "atoms_around_the_adatom_A": "Hf 0.00 0.00 0.00; As 0.00 2.59 0.09; Ga -2.33 1.15 0.38; Ga 2.33 1.15 0.37; As -1.94 -0.18 -2.04; As 1.95 -0.18 -2.04; As 0.00 -2.84 0.03; Ga 0.00 -1.74 -2.29"}, "saddle of the hop in the easiest direction": {"energy_over_the_lowest_site_eV": 1.284, "place": "beneath the surface", "nearest_neighbours_A": "1 As at 2.55, 1 As at 2.61, 1 Ga at 2.78, 1 Ga at 2.89, 1 Ga at 3.08", "height_over_the_clean_slab's_outermost_atom_A": -1.23, "most_displaced_atom_of_the_slab": "Ga, by 1.94 Å, with its neighbours 1 As at 2.76, 1 Hf at 2.78 Å", "adatom's_Bader_charge_e": 1.41, "adatom's_Hirshfeld_moment_muB": 0.88, "cell's_moment_muB": 2.0, "highest_filled_and_lowest_empty_level_at_the_sampled_k_points_from_the_vacuum_eV": {"r²SCAN+rVV10": [-4.59, -4.03], "HSE06+D3(BJ)": [-4.65, -3.83]}, "adatom's_rough_share_of_the_motion_along_the_path": 0.52, "atoms_around_the_adatom_A": "Hf 0.00 0.00 0.00; As 1.14 1.71 1.52; As -1.46 -1.87 -1.09; Ga -1.68 -1.30 1.79; Ga 0.75 2.66 -0.83; Ga 2.97 0.33 0.72; As -2.72 1.15 1.05; As 2.59 -1.54 -0.90; As 0.68 1.17 -2.89; Ga -1.36 -0.28 -2.98; Ga 0.63 -3.15 -0.95; Ga 2.70 -0.24 -2.99; Ga -3.18 2.49 -0.93"}, "saddle of the hop in another direction": {"energy_over_the_lowest_site_eV": 1.401, "nearest_neighbours_A": "1 Ga at 2.57, 1 As at 2.64, 1 Ga at 2.70, 1 As at 2.78, 1 Ga at 2.81", "height_over_the_clean_slab's_outermost_atom_A": -0.17, "most_displaced_atom_of_the_slab": "As, by 1.09 Å, with its neighbours 1 Ga at 2.43, 1 Ga at 2.53, 1 Hf at 2.64 Å", "adatom's_Bader_charge_e": 1.61, "adatom's_Hirshfeld_moment_muB": 0.0, "highest_filled_and_lowest_empty_level_at_the_sampled_k_points_from_the_vacuum_eV": {"r²SCAN+rVV10": [-5.11, -4.37], "HSE06+D3(BJ)": [-5.23, -4.14]}, "adatom's_rough_share_of_the_motion_along_the_path": 0.84, "atoms_around_the_adatom_A": "Hf 0.00 0.00 0.00; Ga 0.41 -0.72 -2.43; As 1.09 -2.13 1.11; Ga -1.36 2.32 0.19; As -1.28 1.14 -2.19; Ga -0.68 -2.66 -0.62; As -2.79 -1.47 0.10; As 2.57 0.73 -1.91; Ga -3.18 -0.36 -2.08; Ga 2.72 2.73 -0.46; As 0.72 3.84 0.22; Ga 3.00 -2.85 -0.21"}, "other site 1, beneath the surface": {"energy_over_the_lowest_site_eV": 0.736, "place": "beneath the surface", "nearest_neighbours_A": "1 As at 2.56, 1 As at 2.58, 2 As at 2.59, 1 Ga at 2.60, 1 Ga at 2.88, 1 Ga at 2.96, 2 Ga at 3.08", "height_over_the_clean_slab's_outermost_atom_A": -2.03, "most_displaced_atom_of_the_slab": "Ga, by 1.35 Å, with its neighbours 1 As at 2.61, 1 As at 2.66, 1 As at 2.84, 1 Hf at 3.40 Å", "adatom's_Bader_charge_e": 1.58, "adatom's_Hirshfeld_moment_muB": 0.0, "highest_filled_and_lowest_empty_level_at_the_sampled_k_points_from_the_vacuum_eV": {"r²SCAN+rVV10": [-4.9, -4.13]}, "atoms_around_the_adatom_A": "Hf 0.00 0.00 0.00; As -1.95 -1.65 -0.15; As 2.13 -1.46 -0.04; As 0.24 1.42 2.15; As 0.11 1.39 -2.18; Ga -2.13 0.96 1.15; Ga 0.01 2.88 0.06; Ga -2.03 -0.07 -2.15; Ga 2.17 -0.10 -2.18; Ga 0.12 -3.08 -0.14; Ga 2.25 -0.28 2.54"}, "other site 2": {"energy_over_the_lowest_site_eV": 0.772, "nearest_neighbours_A": "2 As at 2.55, 1 Ga at 2.57, 1 As at 2.61, 1 Ga at 2.75, 1 Ga at 2.92, 1 Ga at 2.93", "height_over_the_clean_slab's_outermost_atom_A": -0.09, "most_displaced_atom_of_the_slab": "Ga, by 0.82 Å", "adatom's_Bader_charge_e": 1.53, "adatom's_Hirshfeld_moment_muB": 0.0, "highest_filled_and_lowest_empty_level_at_the_sampled_k_points_from_the_vacuum_eV": {"r²SCAN+rVV10": [-4.68, -3.87]}, "atoms_around_the_adatom_A": "Hf 0.00 0.00 0.00; As 2.20 -1.27 0.23; As -2.20 -1.28 0.23; Ga 0.00 -2.29 -1.17; As 0.00 1.46 -2.17; Ga 0.00 2.74 0.15; Ga 1.99 -0.13 -2.14; Ga -1.99 -0.13 -2.14"}}, "clean_surface": {"band_edges_on_a_Γ_centred_2x2_mesh_from_the_vacuum_eV": {"r²SCAN+rVV10": [-5.17, -4.16], "HSE06+D3(BJ)": [-5.33, -4.0]}, "the_same_at_the_k_points_of_the_adatom's_runs,_which_can_miss_the_edges": {"r²SCAN+rVV10": [-5.54, -3.85], "HSE06+D3(BJ)": [-5.7, -3.67]}}, "free_atom": {"moment_muB": {"r²SCAN+rVV10": 2.0, "rev-vdW-DF2": 2.0, "PBEsol": 2.0, "HSE06+D3(BJ)": 2.0}}, "notes_on_the_results": {"doubts": ["The search in r²SCAN+rVV10 ended with a site or path that DFT hadn't converged and that might change a barrier.", "At the lowest site the atom lies within the top layers, with six or more of their atoms around it, so it is no ordinary adatom.", "The saddle of the hop in the easiest direction lies beneath the surface.", "In r²SCAN+rVV10, rev-vdW-DF2, PBEsol and HSE06+D3(BJ) the spin differs between a site and its saddle. The barrier assumes that it changes freely, and a crossing of the two states elsewhere on the path could lie higher."]}, "run_times": ["r²SCAN+rVV10 relaxation of a clean slab (60 atoms): 88 s on 16 vCPUs (AMD EPYC).", "search for sites and paths on the learned potential PET-MAD-S v1.6.0 (61 atoms): 206 s on 8 vCPUs (AMD EPYC).", "r²SCAN+rVV10 single points that steer the search in the DFT code, 51 runs (61 atoms): 13 to 31 s each on one H100.", "search for sites and paths on the learned potential PET-MAD-S v1.6.0, corrected to the DFT points so far, 8 runs (61 atoms): 246 to 3,820 s each on 8 vCPUs (AMD EPYC, Intel Xeon).", "r²SCAN+rVV10 points that settle a minimum, and its search for lower states, in the DFT code, 7 runs (61 atoms): 40 to 66 s each on one H100.", "r²SCAN+rVV10 points that settle a saddle, and its search for lower states, in the DFT code, 35 runs (61 atoms): 33 to 227 s each on one H100.", "search for sites and paths on the learned potential PET-MAD-S v1.6.0, corrected to the DFT points so far, 11 runs (61 atoms): 760 to 7,363 s each on 16 vCPUs (AMD EPYC, Intel Xeon).", "r²SCAN+rVV10 single point of a clean slab, with the search for lower states, in the DFT code (60 atoms): 107 s on 16 vCPUs (AMD EPYC).", "r²SCAN+rVV10 states of a free atom in the DFT code (1 atoms): 61 s on 8 vCPUs (AMD EPYC).", "r²SCAN+rVV10 single point of a clean slab, for its band edges, in the DFT code (60 atoms): 7 s on one H200.", "r²SCAN+rVV10 single points for the adatom's vibrations in the DFT code, 3 runs (61 atoms): 20 to 30 s each on one H100.", "rev-vdW-DF2 relaxation of a clean slab, 2 runs (60 atoms): 38 to 86 s each on 16 vCPUs (AMD EPYC, Intel Xeon).", "rev-vdW-DF2 single point of a clean slab, with the search for lower states, in the DFT code (60 atoms): 60 s on 16 vCPUs (AMD EPYC).", "rev-vdW-DF2 states of a free atom in the DFT code (1 atoms): 70 s on 8 vCPUs (Intel Xeon).", "rev-vdW-DF2 points that settle a minimum, and its search for lower states, in the DFT code (61 atoms): 29 s on one H100.", "rev-vdW-DF2 points that settle a saddle, and its search for lower states, in the DFT code, 2 runs (61 atoms): 68 to 75 s each on one H100.", "PBEsol relaxation of a clean slab, 2 runs (60 atoms): 19 to 67 s each on 16 vCPUs (AMD EPYC, Intel Xeon).", "PBEsol single point of a clean slab, with the search for lower states, in the DFT code (60 atoms): 86 s on 16 vCPUs (Intel Xeon).", "PBEsol states of a free atom in the DFT code (1 atoms): 22 s on 8 vCPUs (AMD EPYC).", "PBEsol points that settle a minimum, and its search for lower states, in the DFT code (61 atoms): 38 s on one H100.", "PBEsol points that settle a saddle, and its search for lower states, in the DFT code, 2 runs (61 atoms): 36 to 61 s each on one H100.", "HSE06+D3(BJ) single point of a clean slab, with the search for lower states, in the DFT code (60 atoms): 33 s on one H200.", "HSE06+D3(BJ) states of a free atom in the DFT code (1 atoms): 47 s on 8 vCPUs (AMD EPYC 9755).", "HSE06+D3(BJ) single point of a clean slab, for its band edges, in the DFT code (60 atoms): 12 s on one H200.", "HSE06+D3(BJ) single points, with the search for lower states, in the DFT code (61 atoms): 86 s on one H100."]}